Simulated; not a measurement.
{"material": "C2/m Al₂O₃(100) on Fm-3m Al(100)", "what": "A dielectric film's permittivity, and the inverse capacitance of its ideal interface, calculated in r²SCAN+rVV10", "check_against_measurements": "The interface capacitance from this method failed its check against measurements, so it is only an ideal, abrupt interface's and shouldn't be taken for a real device's. On six measured capacitors it did worse than guessing, being about 60 m²/F too low for two of amorphous Al₂O₃, for which sapphire stood in, and from 7 too low to 9 too high for the others. The permittivities were far better than guessing, but also missed the bars that were set beforehand: the static one through a few crystals with soft modes, and the electronic one narrowly.", "cell": {"method": "Both lattices are from r²SCAN+rVV10 in VASP, and the electrode is strained to fit the film. This is the pair's smallest fit, whose faces needn't be those that would grow. The learned potential PET-MAD, with D3's dispersion, relaxed 32 placings and chose the endings and how the two lie. r²SCAN+rVV10 in our DFT code then relaxed the stack to 0.01 eV/Å, within any symmetry that it nearly had, and with the electrode's last 3 Å held where that potential left it. The DFT runs have no spin. It wasn't searched for unstable modes, and nothing tests whether the two would react.", "film": {"bulk_lattice_lengths_A": [11.754, 2.903, 5.61], "atoms": 40, "thickness_between_outer_atoms_A": 21.0, "plane_at_the_interface_before_relaxing": "1 Al and 2 O"}, "electrode": {"bulk_lattice_lengths_A": [3.978, 3.978, 3.978], "atoms": 10, "thickness_between_outer_atoms_A": 8.0, "plane_at_the_interface_before_relaxing": "2 Al", "strain_in_the_plane": "+3.2% and −0.3%"}, "shortest_distance_across": "3.17 Å, from the electrode's Al to the film's O"}, "definitions": "The permittivity is along the film's normal. For a film of thickness t, 1/C per area is t/(ε ε₀) plus this one interface's inverse capacitance, and a capacitor's other interface adds its own. t counts from where the film would begin if all its atoms had the density of its middle, and each Å by which that plane is moved into the film adds 11.29/ε m²/F. A negative value only means that the film acts thinner than t. The added oxide thickness is the same quantity in Å of SiO₂. The electrode's imperfect screening is included. A small part of that, the Fermi level's rise within its bands, was worked out from its levels outside the program. Here t counts from 2.27 Å above the electrode's highest atom. Our DFT code's own output counts t from the input's dielectric_boundary, midway between the two sides, and lacks that small part, so it prints another value.", "with_relaxed_ions": {"method": "r²SCAN+rVV10, on 9×5 k-points with 0.15 eV of Gaussian smearing. A charged sheet over the film draws in 3×10¹² electrons per cm², and the values come from a straight line through the potential's change in the film. The ions relax in its field, at 0 K, with the film free along its normal and in shear but clamped in its plane. Constant forces cancel those that the first relaxation left.", "program": "Our DFT code (PAW, 500 eV)", "known_error": "The permittivity was a median of 4% from measurements at room temperature, on 39 crystals, but four of the five measured above 30 came out 18 to 110% too high. The inverse capacitance failed its check, and in trials on about 40 stacks a thicker film, a tighter relaxation or an electrode's finer k-mesh moved it by up to 0.8 m²/F, but for one that then fell into another structure.", "errors_from_the_lines_bend_and_any_leak_alone": {"permittivity": 0.03, "inverse_capacitance_m2_per_F": 0.06}, "static_permittivity": 8.13, "inverse_interface_capacitance_m2_per_F": 2.6, "added_oxide_thickness_A": 0.9}, "with_frozen_ions": {"method": "r²SCAN+rVV10, on 9×5 k-points with 0.15 eV of Gaussian smearing. A charged sheet over the film draws in 3×10¹² electrons per cm², and the values come from a straight line through the potential's change in the film. The ions are frozen.", "program": "Our DFT code (PAW, 500 eV)", "known_error": "The permittivity was 5% too high on average, against 36 measured crystals. This inverse capacitance wasn't compared with measurements. A k-mesh twice as fine moved it by up to 0.3 m²/F on ten electrodes. VASP repeated it within 0.5 on five of the six stacks that had a value in both codes.", "errors_from_the_lines_bend_and_any_leak_alone": {"permittivity": 0.02, "inverse_capacitance_m2_per_F": 0.3}, "electronic_permittivity": 3.02, "inverse_interface_capacitance_m2_per_F": 4.9, "added_oxide_thickness_A": 1.7}, "bulk_crystal": {"method": "The dielectric response of the film's bulk crystal in r²SCAN+rVV10, along the film's normal, at 0 K and in a fixed cell", "program": "our DFT code", "known_error": "Against measurements, the electronic value was 5% too high on average (41 crystals). The static one was a median of 5% off (43), but up to 60% too high where a mode is soft, and over three times too high in rutile.", "pressure_at_this_lattice_GPa": 0.7, "static_permittivity": 8.03, "electronic_permittivity": 3.01}, "structure": {"about": "As relaxed above. The first 40 atoms are the film's.", "cell_in_the_plane_A": [[2.903, 0.0], [0.0, 5.61]], "symbols": "O O Al Al O O Al Al O O O O Al Al O O Al Al O O O O Al Al O O Al Al O O O O Al Al O O Al Al O O Al Al Al Al Al Al Al Al Al Al", "positions_A": "1.46 1.17 38.19; 1.46 4.34 38.16; 0.00 5.56 37.93; 1.46 2.75 37.35; 0.00 2.73 36.34; 0.00 5.59 36.12; 1.46 5.55 35.15; 0.00 2.82 34.46; 1.46 3.99 34.37; 1.46 1.48 34.26; 0.00 2.65 32.50; 2.91 0.13 32.39; 1.46 1.32 32.33; 0.00 4.18 31.57; 1.46 4.14 30.59; 1.46 1.43 30.47; 0.00 1.38 29.49; 1.46 4.26 28.72; 0.00 5.44 28.68; 2.91 2.91 28.55; 1.46 4.09 26.80; 1.46 1.56 26.66; 0.00 2.73 26.62; 1.46 5.61 25.85; 0.00 5.56 24.87; 0.00 2.86 24.76; 1.46 2.81 23.77; 0.00 0.07 23.01; 1.46 1.25 22.96; 1.46 4.34 22.84; 0.00 5.51 21.08; 0.00 3.00 20.97; 1.46 4.17 20.89; 0.00 1.44 20.19; 1.46 1.40 19.22; 1.46 4.26 19.01; 0.00 4.24 18.00; 1.46 1.43 17.39; 0.00 2.66 17.19; 0.00 0.21 17.16; 0.00 2.80 6.00; 1.46 1.39 8.01; 0.00 2.80 10.00; 1.46 1.40 11.99; 0.00 2.80 14.00; 0.00 5.60 6.00; 1.46 4.20 8.01; 0.00 5.60 10.00; 1.46 4.20 11.99; 0.00 0.00 14.00"}, "run_times": ["structure search with the learned potential PET-MAD and D3 (50 atoms): 92 s on 16 vCPUs (AMD EPYC).", "r²SCAN+rVV10 relaxation of the stack in our DFT code (50 atoms): 91 s on 16 vCPUs (AMD EPYC).", "r²SCAN+rVV10 gating of the stack with frozen ions in our DFT code (50 atoms): 117 s on 16 vCPUs (Intel Xeon).", "r²SCAN+rVV10 gating of the stack with relaxed ions in our DFT code (50 atoms): 323 s on 16 vCPUs (AMD EPYC).", "r²SCAN+rVV10 dielectric response of the bulk crystal in our DFT code (10 atoms): 61 s on 16 vCPUs (AMD EPYC)."]}